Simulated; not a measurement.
{"formula": "CsSb2F11", "space_group": "P2_1/c", "property": "relaxed structure and formation energy", "method": {"name": "r²SCAN", "program": "dft", "known_error": "On oxides and halides in our tests, it missed measured formation enthalpies by 0.07 eV per atom and volumes by 1% on average. Its competing phases and elements may have used any of our builds. Put on one zero, their energies agreed within 0.13 meV per atom in nine of ten, but about one magnetic run in fifty ended in another state."}, "notes": ["A learned potential took the relaxation's first steps, and DFT finished it. No distortion of lower symmetry was looked for, except any that an order of spins or orbitals brings, so the crystal may be unstable against one.", "The values with spin–orbit coupling rest on a further run, with no atom moved. All the others leave it out.", "The hull is built from a list of measured and predicted phases of these elements, in the same method. Most of those were relaxed by a learned potential and then loosely by DFT, which in a few left the potential's cell as it was.", "A label such as Sb1 counts that element's sites, in the structure's order.", "The formation energy is relative to bcc Cs, rhombohedral Sb and F₂ molecules.", "Our list of phases has no other structure of this formula, so none was compared.", "The gap of a halide in r²SCAN is typically 25 to 35% too narrow, by our tests."], "values": {"formation_energy_eV_per_atom": -2.643, "energy_above_hull_meV_per_atom": 0, "cohesive_energy_eV_per_atom": 3.75, "band_gap_eV": 5.72, "gap_is_direct": true, "least_direct_gap_eV": 5.72, "density_g_per_cm3": 4.06, "volume_Å3_per_atom": 17.12, "magnetic_order": "none", "formation_energy_with_spin_orbit_eV_per_atom": -2.636, "band_gap_with_spin_orbit_eV": 5.73, "least_direct_gap_with_spin_orbit_eV": 5.73, "dimensions_of_bonding": 3, "is_polar": false, "nearest_neighbours_Å": {"Sb–F": 1.87, "Cs–F": 3.06}, "neighbours": {"Cs": "12 F at 3.06 to 3.49 Å [2 more F at 3.86 to 3.92 Å]", "Sb1 and Sb2": "6 F at 1.87 to 2.06 Å [SbF₆ octahedron, uneven bonds, angles 83 to 97°]", "F1": "2 Sb at 2.06 Å (144° apart)", "F2 and F4": "1 Sb at 1.88 Å and 2 Cs at 3.15 to 3.49 Å", "F3, F5, F6, F7, F8, F9, F10 and F11": "1 Sb at 1.87 to 1.88 Å and 1 Cs at 3.06 to 3.42 Å"}, "shortest_distances_of_other_pairs_Å": {"Sb–Sb": 3.92}, "lowest_mixture_of_other_formulas": [{"formula": "CsSb3F16", "space_group": "Pca2_1", "share_of_atoms": 0.714, "formation_energy_eV_per_atom": -2.571, "structure_is_from": "the Materials Project"}, {"formula": "CsSbF6", "space_group": "R-3", "share_of_atoms": 0.286, "formation_energy_eV_per_atom": -2.802, "structure_is_from": "the Materials Project"}], "energy_above_that_mixture_meV_per_atom": -6}, "structure": {"cell": {"a": 7.73, "b": 14.263, "c": 9.558, "beta": 114.52}, "sites": [["Cs", "4e", 0.2358, 0.1297, 0.2248], ["Sb", "4e", 0.2223, 0.6947, 0.807], ["Sb", "4e", 0.2349, 0.0486, 0.7585], ["F", "4e", 0.0081, 0.6284, 0.8438], ["F", "4e", 0.0199, 0.7369, 0.6267], ["F", "4e", 0.0831, 0.5513, 0.1467], ["F", "4e", 0.1489, 0.0244, 0.9127], ["F", "4e", 0.1779, 0.7038, 0.4125], ["F", "4e", 0.2412, 0.5851, 0.706], ["F", "4e", 0.2871, 0.0862, 0.592], ["F", "4e", 0.3468, 0.1596, 0.8627], ["F", "4e", 0.3826, 0.6398, 0.9947], ["F", "4e", 0.4162, 0.7433, 0.2758], ["F", "4e", 0.4537, 0.5254, 0.3445]], "relaxed_in": "r²SCAN", "before_relaxation": {"source": "a calculated one from the Materials Project", "space_group": "P2_1/c", "cell": {"a": 7.67, "b": 14.127, "c": 9.439, "beta": 114.47}, "sites": [["Cs", "4e", 0.2341, 0.1296, 0.225], ["Sb", "4e", 0.2229, 0.6952, 0.8082], ["Sb", "4e", 0.2365, 0.0483, 0.7579], ["F", "4e", 0.0066, 0.6288, 0.8447], ["F", "4e", 0.018, 0.739, 0.6269], ["F", "4e", 0.0838, 0.5527, 0.1439], ["F", "4e", 0.1478, 0.0237, 0.913], ["F", "4e", 0.1812, 0.7026, 0.4175], ["F", "4e", 0.2402, 0.5851, 0.7034], ["F", "4e", 0.2905, 0.0865, 0.5897], ["F", "4e", 0.3499, 0.1602, 0.8644], ["F", "4e", 0.3829, 0.6376, 0.9969], ["F", "4e", 0.4191, 0.7422, 0.2774], ["F", "4e", 0.4567, 0.5269, 0.3452]]}}, "notes_on_the_results": {"notes": ["Through its 6 F, each Sb shares a corner with 1 Sb (Sb–F–Sb 144°). That count leaves out Cs.", "The relaxed crystal is itself among the listed phases, one from the Materials Project, and the Materials Project or the COD lists a sample in its space group.", "No moments survive from a start with parallel spins.", "The band gap is direct, at Γ."]}, "run_times": {"relaxation_and_ground_state": ["The learned potential PET-MAD, first guess at the structure, which DFT may not use (56 atoms): 18 s on 4 vCPUs (Intel Xeon).", "r²SCAN single point, 2 runs (56 atoms): 20 s (12 k-points, spin-polarised) and 25 s (48 k-points) on 16 vCPUs (AMD EPYC).", "r²SCAN single point (56 atoms, 8 k-points): 24 s on 4 vCPUs (AMD EPYC).", "r²SCAN relaxation (56 atoms, 12 k-points, 8 steps): 27 s on 16 vCPUs (AMD EPYC).", "r²SCAN single point with band energies, 2 runs (56 atoms, 12 k-points): 16 s (bands at 15 k-points) and 24 s (bands at 48 k-points) on 16 vCPUs (AMD EPYC).", "r²SCAN+SOC single point with band energies (56 atoms, 8 k-points, bands at 14 k-points): 57 s on 16 vCPUs (AMD EPYC).", "Together these used 48 vCPU-minutes."]}}